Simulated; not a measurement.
{"formula": "K2UCl4F2", "space_group": "P-1", "property": "effective masses", "method": {"name": "r²SCAN+U without spin–orbit coupling or phonons, as the bare bands' conductivity masses, averaged over each edge's carriers at 300 K", "program": "The DFT code and BoltzTraP2 26.3.1"}, "notes": ["A carrier's mass is the harmonic mean over directions.", "The distance to the next band is the least at one k-point, among the states within 0.1 eV of the edge.", "A density-of-states mass is that of one band with both spins which would hold as many carriers.", "The moments are held in their order, which a real crystal may have lost at 300 K. Another order, even of nearly the same energy, can halve or double a heavy mass.", "Values are capped at 50 mₑ. A heavier mass is only rough, and the interpolation's noise can make it far too light.", "These masses can depend strongly on the U, and with the same U two codes differed by a quarter in one of our tests. Real carriers in such a crystal may hop as small polarons, which are left out.", "In reality an actinide's 5f bands are much changed by spin–orbit coupling and by correlation, which are left out, so the figures for any edge that is made of them are only a rough guide.", "Coordinates of k are in the reciprocal axes of the conventional cell.", "The remaining notes are on the crystal's structure and ground state.", "The ground state's moments on uranium are the spins alone, without the orbital moments that spin–orbit coupling brings. The real moments on uranium, and their order, may be quite different, or they may vanish.", "An order of f orbitals can distort a crystal far more here than it really does.", "In our tests on UO₂, CeO₂ and CeF₃, the gap in r²SCAN+U was about 1 to 3 eV too narrow (against the measured gaps in Chen and Kaltsoyannis, J. Phys. Chem. C 126, 11426, 2022; Lukens et al., Chemical Science, 2023; and Itoh et al., Journal of Luminescence, 2009).", "With spin–orbit coupling a gap in r²SCAN+U is usually too narrow, so it needn't be nearer the real one than the gap without.", "r²SCAN+U can choose the wrong magnetic order, or give one to a crystal that really has none."], "caution": "Some of these results are doubtful; see the notes after them.", "structure": {"cell": {"a": 5.447, "b": 6.809, "c": 6.862, "alpha": 67.24, "beta": 81.73, "gamma": 82.93}, "sites": [["K", "2i", 0.3231, 0.321, 0.3428], ["U", "1a", 0, 0, 0], ["Cl", "2i", 0.203, 0.8322, 0.3714], ["Cl", "2i", 0.2209, 0.367, 0.8647], ["F", "2i", 0.2927, 0.8775, 0.8377]], "relaxed_in": "r²SCAN+U (U = 1 eV on uranium)", "starting_structure": "a calculated one from the Alexandria database"}, "values": {"electron_mass_mₑ": "over 50", "electron_masses_by_direction_mₑ": {"at 13° from the normal to the ac plane": "over 50", "at 11° from c": "over 50", "at 6° from the normal to the bc plane": "over 50"}, "electron_density_of_states_mass_mₑ": 23, "effective_density_of_conduction_states_at_300_K_per_cm3": 2.7e+21, "conduction_bottom_at": "zone-boundary point k = (0, 0.5, 0.5)", "distance_to_the_next_conduction_band_of_its_spin_eV": 0.0, "distance_to_the_conduction_bottom_of_the_other_spin_eV": 0.65, "hole_mass_mₑ": 40, "hole_masses_by_direction_mₑ": {"at 7° from the normal to the bc plane": 32, "at 8° from the normal to the ac plane": 38, "at 8° from c": "over 50"}, "hole_density_of_states_mass_mₑ": 9.9, "effective_density_of_valence_states_at_300_K_per_cm3": 7.8e+20, "valence_top_at": "zone-boundary point k = (0.5, 0, 0)", "distance_to_the_next_valence_band_of_its_spin_eV": 0.12, "distance_to_the_valence_top_of_the_other_spin_eV": 1.58}, "ground_state": {"method": "r²SCAN+U", "program": "dft", "energy_above_hull_meV_per_atom": 28, "magnetic_order": "ferromagnetic", "kind_of_order_is_decided_in_this_method": false}, "notes_on_the_results": {"notes": ["Electrons, whose edge lies at the zone-boundary point k = (0, 0.5, 0.5): 52 mₑ at 13° from the normal to the ac plane, 110 at 11° from c and 220 at 6° from the normal to the bc plane, with a harmonic mean of 91. Their density-of-states mass, that of one band with both spins which would hold as many carriers as all their valleys do, is 22.9 mₑ. At the edge's own wavevector, the next band of its spin lies 0.01 eV higher. Among the states within 0.1 eV of the edge, that vertical distance falls to zero. The other spin's edge lies about 0.65 eV higher.", "Holes, whose edge lies at the zone-boundary point k = (0.5, 0, 0): 31.8 mₑ at 7° from the normal to the bc plane, 37.7 at 8° from the normal to the ac plane and 59 at 8° from c, with a harmonic mean of 40.1. Their density-of-states mass, that of one band with both spins which would hold as many carriers as all their valleys do, is 9.86 mₑ. At the edge's own wavevector, the next band of its spin lies 0.18 eV lower. Among the states within 0.1 eV of the edge, that vertical distance falls to about 0.12 eV. The other spin's edge lies about 1.58 eV lower.", "The remaining notes are on the crystal's structure and ground state.", "The crystal's relaxation began in space group C2/m with 9 atoms in the primitive cell, and didn't keep that symmetry.", "The magnetic order is undecided, since the lowest states are too close to rank with confidence."], "on_the_method": {"known_error": "We have no test on magnets or on bands as narrow as its electrons' and holes', whose masses depend strongly on the functional and the U, and whose real carriers often hop as small polarons."}}, "run_times": {"this_property": ["r²SCAN+U single point with band energies, 4 runs (9 atoms, 192 k-points, spin-polarised): from 54 s (bands at 122 k-points) to 89 s (bands at 320 k-points) on 16 vCPUs (Intel Xeon), summing to 4.8 min.", "BoltzTraP2, band interpolation and Boltzmann transport (9 atoms, 5 bands, 122 irreducible k-points): 3 s on 4 vCPUs (AMD EPYC).", "Together these used 76 vCPU-minutes."]}}